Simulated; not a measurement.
{"material": "amorphous Hf₀.₅Sc₀.₅O₁.₅N₀.₁₇ on GaN", "family": "amorphous insulators on GaN and silicon carbide", "design": {"channel": "GaN", "host": "Sc", "guest": "Hf", "share": 0.5, "nitrogen": 0.1}, "what": "one cell of amorphous Hf₀.₅Sc₀.₅O₁.₅N₀.₁₇", "formula": "Hf19Sc19N7O56", "method": "Quenched from the melt with the learned potential PET-MAD, which also gave the vibrations, and relaxed with its cell in r²SCAN (our DFT code). The gap with vibrations is from one snapshot, so its difference from the gap at rest is noisy. A gap is at Γ. It passes over one filled level for every 20 anions, and up to as many empty ones that are spread over fewer than ten atoms. The optical permittivity is from r²SCAN in VASP.", "check_against_measurements": {"summary": "Barriers for holes were compared with 18 photoemission values from three groups, mostly of simple oxides on GaN. A change of insulator within one group's values was 0.63 eV off, against 1.03 eV for predicting no change, but among the metal oxides alone it was hardly better than predicting no change. Barriers for electrons failed the same check (1.6 eV off, no better than no change), and oxynitrides, the interface's own dipole and the other properties are unchecked.", "properties": {"barrier for holes": {"bar": "missed, with an error in a change of 0.63 eV, where 0.5 was allowed and predicting no change gives 1.03", "least_change_taken_as_resolved": "0.65 eV"}}, "failed": {"barrier for electrons": "an error in a change of 1.63 eV, against a bar of 0.50 and 1.60 for predicting no change"}}, "known_limit": "Against 12 measured cases on GaN and SiC, ten of this method's conduction edges were within about 0.8 eV, as often high as low. MgO's was about 3 eV too low, and that of an oxide of Al and Ti 1.5 eV too high. So a change in the barrier for electrons between insulators was no better than predicting none.", "caveats": ["By our own rule, a cell is partly crystallised if its cations' strongest Bragg peak is over half a perfect crystal's. Glassy ones have 0.15 to 0.4 of it, and some lie between.", "The hybrid's gaps of these glasses can miss those of real films by about 2 eV either way. Silica's is 9.9 eV against a measured 8.9 (Afanas'ev and Stesmans, 2000), and MgO's barriers on GaN are 2.3 eV for holes and 0.1 for electrons, against a measured 1.2 and 2.8 (Supardan and colleagues, 2019)."], "quench_ps": 14.1, "partly_crystallised": false, "density_g_cm3": 6.626, "optical_permittivity_zz": 4.468, "gap_ev": {"r2scan": 3.689, "hse06": 4.689, "dielectric_dependent_pbe0": 5.217, "dielectric_dependent_pbe0_with_vibrations": 5.051}, "cations": {"Hf": {"anions_around": 5.947, "median_bond_angstrom": 2.102}, "Sc": {"anions_around": 6.0, "median_bond_angstrom": 2.137}}, "largest_force_left_ev_angstrom": 0.02, "structure_from_learned_potential": {"lattice_angstrom": [[10.968, 0.0, 0.0], [0.0, 10.968, 0.0], [0.0, 0.0, 10.968]], "sites_fractional": [["O", 0.106, 0.6225, 0.1236], ["Hf", 0.9402, 0.4506, 0.6011], ["Hf", 0.0988, 0.2004, 0.0948], ["Hf", 0.6914, 0.3824, 0.48], ["O", 0.8624, 0.0634, 0.5373], ["O", 0.9314, 0.2535, 0.1932], ["O", 0.2673, 0.1146, 0.1647], ["Hf", 0.9516, 0.1419, 0.3832], ["Hf", 0.8929, 0.9897, 0.1212], ["Sc", 0.367, 0.2585, 0.227], ["O", 0.5501, 0.3012, 0.8189], ["O", 0.7969, 0.3185, 0.6337], ["Hf", 0.1681, 0.2536, 0.7968], ["Sc", 0.4207, 0.4457, 0.9427], ["O", 0.4442, 0.7063, 0.8794], ["O", 0.4014, 0.4977, 0.7637], ["O", 0.453, 0.3525, 0.1023], ["O", 0.947, 0.5229, 0.9739], ["Sc", 0.5052, 0.7758, 0.2567], ["N", 0.0332, 0.3031, 0.4472], ["Sc", 0.2067, 0.9628, 0.2781], ["Hf", 0.3209, 0.8219, 0.5167], ["O", 0.1867, 0.7952, 0.3917], ["O", 0.7677, 0.234, 0.3879], ["N", 0.6062, 0.5065, 0.9602], ["Sc", 0.4824, 0.6471, 0.703], ["O", 0.6703, 0.769, 0.3702], ["Sc", 0.4514, 0.342, 0.6669], ["O", 0.3081, 0.4781, 0.5517], ["Hf", 0.9311, 0.6627, 0.0935], ["N", 0.2774, 0.2457, 0.6452], ["O", 0.9842, 0.8293, 0.7771], ["Sc", 0.6874, 0.4475, 0.7923], ["O", 0.7878, 0.3099, 0.8869], ["O", 0.1643, 0.6342, 0.8631], ["O", 0.7255, 0.058, 0.0716], ["O", 0.4015, 0.9174, 0.3568], ["Hf", 0.1645, 0.7961, 0.7812], ["O", 0.6277, 0.0061, 0.5033], ["O", 0.4841, 0.8056, 0.0815], ["N", 0.5702, 0.4782, 0.5938], ["Sc", 0.2098, 0.078, 0.5837], ["Sc", 0.9083, 0.1701, 0.8384], ["O", 0.2477, 0.3936, 0.8799], ["O", 0.6906, 0.2884, 0.0997], ["O", 0.0514, 0.6093, 0.5898], ["Hf", 0.0413, 0.6869, 0.4239], ["O", 0.6414, 0.6507, 0.1618], ["O", 0.4857, 0.088, 0.9703], ["Hf", 0.4548, 0.5338, 0.4379], ["O", 0.815, 0.0091, 0.2992], ["N", 0.1581, 0.3642, 0.1585], ["Sc", 0.984, 0.4114, 0.2987], ["O", 0.6483, 0.6705, 0.7754], ["O", 0.9433, 0.8354, 0.4735], ["O", 0.2671, 0.8869, 0.8938], ["O", 0.7367, 0.1002, 0.7955], ["O", 0.9148, 0.6915, 0.2817], ["O", 0.0903, 0.042, 0.4535], ["Hf", 0.6066, 0.691, 0.9729], ["O", 0.964, 0.8381, 0.0787], ["O", 0.8462, 0.5449, 0.7291], ["O", 0.9616, 0.0879, 0.9884], ["O", 0.555, 0.2275, 0.5467], ["O", 0.7867, 0.8479, 0.6391], ["Hf", 0.767, 0.896, 0.4572], ["Sc", 0.221, 0.5283, 0.715], ["Sc", 0.2452, 0.5297, 0.2235], ["Sc", 0.3207, 0.7358, 0.0135], ["O", 0.4639, 0.7061, 0.5187], ["Hf", 0.2195, 0.3343, 0.4755], ["Sc", 0.6957, 0.1596, 0.2337], ["O", 0.0852, 0.3947, 0.6999], ["Hf", 0.7491, 0.6054, 0.3158], ["O", 0.3206, 0.5579, 0.0522], ["Hf", 0.4698, 0.0816, 0.4458], ["O", 0.2895, 0.7088, 0.6687], ["O", 0.1171, 0.5273, 0.3604], ["Hf", 0.6397, 0.1783, 0.9407], ["O", 0.1623, 0.8979, 0.625], ["O", 0.5191, 0.1525, 0.2814], ["Hf", 0.8253, 0.7229, 0.7694], ["N", 0.8451, 0.5002, 0.4445], ["O", 0.3723, 0.9879, 0.5788], ["O", 0.0279, 0.2988, 0.9402], ["O", 0.2133, 0.1399, 0.941], ["O", 0.7913, 0.7302, 0.9524], ["O", 0.3011, 0.1729, 0.4122], ["Sc", 0.1282, 0.4852, 0.9899], ["O", 0.0445, 0.0553, 0.222], ["O", 0.8333, 0.4963, 0.1797], ["O", 0.342, 0.4024, 0.3417], ["Sc", 0.7125, 0.1397, 0.6147], ["Sc", 0.9772, 0.9419, 0.6224], ["Hf", 0.3271, 0.0178, 0.0115], ["N", 0.6068, 0.4736, 0.3382], ["O", 0.2608, 0.8815, 0.1303], ["Sc", 0.8663, 0.3697, 0.0403], ["O", 0.0506, 0.1162, 0.7224], ["O", 0.392, 0.6409, 0.2937], ["Sc", 0.6062, 0.4489, 0.1404]]}, "structure_after_r2scan": {"lattice_angstrom": [[10.931, 0.03, -0.079], [0.03, 10.928, 0.063], [-0.079, 0.063, 10.993]], "sites_fractional": [["O", 0.1018, 0.6139, 0.126], ["Hf", 0.9358, 0.4555, 0.6093], ["Hf", 0.11, 0.1937, 0.0964], ["Hf", 0.6886, 0.3829, 0.4765], ["O", 0.859, 0.069, 0.5352], ["O", 0.9443, 0.2605, 0.1948], ["O", 0.2769, 0.1038, 0.1661], ["Hf", 0.9527, 0.1444, 0.3836], ["Hf", 0.8986, 0.9848, 0.1257], ["Sc", 0.3634, 0.2679, 0.2146], ["O", 0.5647, 0.2873, 0.806], ["O", 0.7937, 0.3205, 0.6359], ["Hf", 0.1735, 0.2534, 0.8018], ["Sc", 0.4207, 0.4707, 0.9403], ["O", 0.4348, 0.6682, 0.8958], ["O", 0.4027, 0.4903, 0.7563], ["O", 0.4592, 0.362, 0.0962], ["O", 0.9471, 0.5138, 0.9768], ["Sc", 0.497, 0.7841, 0.2478], ["N", 0.0304, 0.3032, 0.4543], ["Sc", 0.2104, 0.9563, 0.2783], ["Hf", 0.3193, 0.8252, 0.5227], ["O", 0.1856, 0.7904, 0.3972], ["O", 0.7735, 0.2453, 0.3749], ["N", 0.6192, 0.5098, 0.9503], ["Sc", 0.485, 0.644, 0.7021], ["O", 0.6647, 0.7768, 0.3625], ["Sc", 0.4545, 0.339, 0.6643], ["O", 0.3024, 0.488, 0.546], ["Hf", 0.9277, 0.6562, 0.0917], ["N", 0.2746, 0.2552, 0.6446], ["O", 0.981, 0.8282, 0.7735], ["Sc", 0.6964, 0.4274, 0.7933], ["O", 0.7969, 0.2989, 0.889], ["O", 0.1662, 0.633, 0.8667], ["O", 0.7299, 0.0517, 0.0725], ["O", 0.397, 0.9201, 0.357], ["Hf", 0.162, 0.795, 0.7816], ["O", 0.6246, 0.0096, 0.5025], ["O", 0.4761, 0.8231, 0.0688], ["N", 0.5704, 0.4817, 0.5928], ["Sc", 0.2087, 0.0846, 0.5841], ["Sc", 0.9171, 0.161, 0.8418], ["O", 0.2536, 0.3948, 0.881], ["O", 0.6932, 0.2832, 0.0955], ["O", 0.0517, 0.6091, 0.5925], ["Hf", 0.0381, 0.6847, 0.4243], ["O", 0.6327, 0.6576, 0.1574], ["O", 0.4903, 0.0844, 0.969], ["Hf", 0.4532, 0.5397, 0.4367], ["O", 0.8149, 0.0118, 0.2998], ["N", 0.1856, 0.3511, 0.1557], ["Sc", 0.9636, 0.4147, 0.314], ["O", 0.631, 0.7284, 0.7803], ["O", 0.9404, 0.8337, 0.4672], ["O", 0.2664, 0.881, 0.8965], ["O", 0.7453, 0.0902, 0.7977], ["O", 0.9129, 0.685, 0.2792], ["O", 0.0843, 0.0391, 0.4607], ["Hf", 0.6056, 0.6976, 0.9706], ["O", 0.9661, 0.8326, 0.0829], ["O", 0.8297, 0.5554, 0.7249], ["O", 0.9685, 0.0819, 0.9939], ["O", 0.5575, 0.2311, 0.539], ["O", 0.7888, 0.8561, 0.6321], ["Hf", 0.7629, 0.9011, 0.4535], ["Sc", 0.2208, 0.5256, 0.7146], ["Sc", 0.2433, 0.5275, 0.2277], ["Sc", 0.3077, 0.7292, 0.0155], ["O", 0.4623, 0.7089, 0.5217], ["Hf", 0.2178, 0.3416, 0.4694], ["Sc", 0.6932, 0.1565, 0.2322], ["O", 0.0768, 0.3976, 0.7143], ["Hf", 0.742, 0.6121, 0.3132], ["O", 0.3107, 0.5544, 0.0596], ["Hf", 0.4655, 0.0862, 0.4419], ["O", 0.2932, 0.7098, 0.6752], ["O", 0.112, 0.5197, 0.3613], ["Hf", 0.6458, 0.1685, 0.9396], ["O", 0.1645, 0.899, 0.6276], ["O", 0.5183, 0.1531, 0.2785], ["Hf", 0.815, 0.7329, 0.7688], ["N", 0.843, 0.5046, 0.4456], ["O", 0.3718, 0.9929, 0.5782], ["O", 0.0367, 0.294, 0.9453], ["O", 0.2236, 0.1337, 0.9416], ["O", 0.7945, 0.7264, 0.9531], ["O", 0.2958, 0.1764, 0.4142], ["Sc", 0.1308, 0.4783, 0.9916], ["O", 0.0477, 0.0531, 0.2266], ["O", 0.8216, 0.4955, 0.1777], ["O", 0.3489, 0.4042, 0.3423], ["Sc", 0.7098, 0.1368, 0.6207], ["Sc", 0.9776, 0.9424, 0.6154], ["Hf", 0.3372, 0.0064, 0.0163], ["N", 0.6052, 0.479, 0.336], ["O", 0.2574, 0.87, 0.1353], ["Sc", 0.8693, 0.3623, 0.0446], ["O", 0.0555, 0.1165, 0.724], ["O", 0.3894, 0.6472, 0.2905], ["Sc", 0.6138, 0.449, 0.1347]]}, "run_times": ["r²SCAN and HSE06 on the channel's crystal in our DFT code (4 atoms): 11 s on 16 vCPUs (Intel Xeon).", "melt, quench and vibrations of the glass with PET-MAD, 6 runs (101 atoms): 1,598 to 2,360 s each on 4 vCPUs (AMD EPYC).", "r²SCAN relaxation of the glass in our DFT code, 6 runs (101 atoms): 128 to 354 s each on 16 vCPUs (AMD EPYC, Intel Xeon).", "levels of the glass in our DFT code, once with HSE06 and twice with dielectric-dependent PBE0, 6 runs (101 atoms): 364 to 923 s each on 16 vCPUs (AMD EPYC, Intel Xeon).", "melt and quench of the insulator on the channel with PET-MAD, 10 runs (283 atoms): 677 to 1,950 s each on 16 vCPUs (AMD EPYC, Intel Xeon).", "r²SCAN relaxation of the stack in our DFT code, 10 runs (373 atoms): 375 to 1,369 s each on 16 vCPUs (AMD EPYC, Intel Xeon)."]}